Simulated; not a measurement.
{"formula": "SrAuSn2", "space_group": "Cmcm", "property": "surface energy and work function", "of": {"face": "(1 0 0)", "termination": "SrAuSn2, with SrAuSn2 at 2.35 Å beneath it as cut"}, "method": {"name": "r²SCAN on a slab", "program": "dft", "known_error": "In our r²SCAN tests, work functions were 0.2 eV too low on average and up to 0.7 (37 faces of 16 crystals), and five elements' mean surface energies within 21% of measurement; compounds' are untested."}, "notes": ["The surface stress is rough: in our test on one face of a metal, it went from 0.8 to 1.9 N/m with the mesh and the thickness.", "The cut breaks 17.0 Sr–Sn (3.58 to 3.79 Å), 8.5 Sr–Au (3.55 Å), 4.3 Au–Sn (2.83 Å) and 4.3 Sn–Sn (3.30 Å) bonds per nm², for the two new faces together.", "The slab is bare and stoichiometric. A learned potential (PET-OMat) chose its cut and starting positions, from which r²SCAN relaxed it. A reconstruction may have been missed, and no other thickness was tried.", "The values leave out spin–orbit coupling.", "The remaining notes are on the crystal's structure and ground state.", "r²SCAN puts grey tin, the reference for Sn, about 0.1 eV per atom too far below white tin, the metal (against the real difference in Mehl et al., arXiv:2010.07168). So a metal's formation energy can be about 0.1 eV too high for each Sn atom, as our fit to measured intermetallics also finds, with a wide scatter. That changes its energy above the hull only where elemental Sn is a competing phase."], "values": {"surface_energy_J_per_m2": 0.64, "work_function_eV": 3.47, "tensile_surface_stress_averaged_over_directions_N_per_m": 0.6, "outer_atoms_move_out_from_slab_middle_A": {"Sr": -0.21, "Sn": 0.2, "Au": -0.21}}, "structure": {"cell": {"a": 4.701, "b": 20.272, "c": 4.641}, "sites": [["Sr", "4c", 0, 0.1071, 0.25], ["Au", "4c", 0, 0.3286, 0.25], ["Sn", "4c", 0, 0.4605, 0.25], ["Sn", "4c", 0, 0.7505, 0.25]], "relaxed_in": "r²SCAN", "starting_structure": "a calculated one from the Materials Cloud three-dimensional crystals database, as copied in the data set Massive Atomic Diversity", "slab": {"atoms": 40, "thickness_A": 11.8, "surface_cell": {"a": 4.64, "b": 20.27, "gamma": 90.0}}}, "ground_state": {"method": "r²SCAN", "program": "dft", "energy_above_hull_meV_per_atom": 10, "magnetic_order": "none"}, "run_times": {"this_property": ["The learned potential PET-OMat, first guess at the structure, which DFT may not use (8 atoms): 11 s on 4 vCPUs (AMD EPYC).", "The learned potential PET-OMat, screening and relaxations of candidate slabs, 3 runs (at most 112 atoms): from 42 s (1 face) to 7.2 min (14 faces) on 16 vCPUs, summing to 8.8 min.", "r²SCAN relaxation in a fixed cell, 3 runs (cell with vacuum): from 65 s (40 atoms, 16 k-points, 6 steps) to 2.2 min (48 atoms, 16 k-points, 7 steps) on 16 vCPUs (AMD EPYC), summing to 4.8 min.", "r²SCAN single point, 6 runs: from 23 s (8 atoms, 1,008 k-points) to 1.9 min (48 atoms, 36 k-points, cell with vacuum) on 16 vCPUs (AMD EPYC), summing to 5.9 min.", "Together these used 5.2 vCPU-hours.", "These runs were for 3 cuts of its faces together."]}}